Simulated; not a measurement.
{"formula": "Ba3Mg4Au4", "space_group": "I-43m", "property": "relaxed structure and formation energy", "method": {"name": "r²SCAN", "program": "our DFT code", "known_error": "On alloys and other crystals with few anions or none in our tests, it missed measured formation enthalpies by 0.05 eV per atom and volumes by 1.5% on average. Its competing phases and elements may have used any of our builds. Put on one zero, their energies agreed within 0.13 meV per atom in nine of ten, but about one magnetic run in fifty ended in another state."}, "notes": ["A learned potential took the relaxation's first steps, and DFT finished it. No distortion of lower symmetry was looked for, except any that an order of spins or orbitals brings, so the crystal may be unstable against one.", "The values with spin–orbit coupling rest on a further run, with no atom moved. All the others leave it out. In our tests on six compounds, our DFT code and VASP differed by 0.01 eV per atom on average in the coupling's effect on the formation energy.", "The hull is built from a list of measured and predicted phases of these elements, in the same method. Most of those were relaxed by a learned potential and then loosely by DFT, which in a few left the potential's cell as it was.", "In our tests the cohesive energies of 22 transition metals missed by 0.4 eV per atom on average, and a compound carries its elements' errors in proportion.", "The states at the Fermi level are averaged over about 0.1 eV.", "The formation energy is relative to bcc Ba, hcp Mg and fcc Au."], "structure": {"cell": {"a": 8.535}, "sites": [["Ba", "6b", 0, 0.5, 0.5], ["Mg", "8c", 0.1309, 0.1309, 0.1309], ["Au", "8c", 0.3134, 0.3134, 0.3134]], "relaxed_in": "r²SCAN", "before_relaxation": {"source": "a calculated one from the Alexandria database", "space_group": "I-43m", "cell": {"a": 8.614}, "sites": [["Ba", "6b", 0, 0.5, 0.5], ["Mg", "8c", 0.1321, 0.1321, 0.1321], ["Au", "8c", 0.315, 0.315, 0.315]]}}, "values": {"formation_energy_eV_per_atom": -0.571, "energy_above_hull_meV_per_atom": 47, "cohesive_energy_eV_per_atom": 2.99, "band_gap_eV": 0.0, "states_at_fermi_level_per_eV_per_atom": 0.63, "unenhanced_sommerfeld_coefficient_mJ_per_K2_per_mol_of_atoms": 1.48, "density_g_per_cm3": 6.93, "volume_Å3_per_atom": 28.26, "magnetic_order": "none", "formation_energy_with_spin_orbit_eV_per_atom": -0.584, "band_gap_with_spin_orbit_eV": 0.0, "states_at_fermi_level_with_spin_orbit_per_eV_per_atom": 0.59, "dimensions_of_bonding": 3, "is_polar": false, "nearest_neighbours_Å": {"Mg–Au": 2.7, "Ba–Au": 3.5}, "neighbours": {"Ba": "8 Au (4 at 3.50 and 4 at 4.10 Å), 4 Mg at 3.52 Å and 4 Ba at 4.27 Å", "Mg": "4 Au (1 at 2.70 and 3 at 2.79 Å), 3 Mg at 3.16 Å and 3 Ba at 3.52 Å", "Au": "4 Mg (1 at 2.70 and 3 at 2.79 Å) and 6 Ba (3 at 3.50 and 3 at 4.10 Å)"}, "lowest_mixture_of_other_formulas": [{"formula": "BaMg4Au2", "space_group": "P4_2/mnm", "share_of_atoms": 0.636, "formation_energy_eV_per_atom": -0.519, "structure_is_from": "Alexandria"}, {"formula": "BaAu", "space_group": "Pnma", "share_of_atoms": 0.364, "formation_energy_eV_per_atom": -0.789, "structure_is_from": "the Materials Project"}], "energy_above_that_mixture_meV_per_atom": 47}, "notes_on_the_results": {"notes": ["Another structure of this formula, one from Alexandria in space group Immm, lies 43 meV per atom below the crystal. That structure has a formation energy of −0.613 eV per atom and 27.2 Å³ per atom, and is listed with 11 atoms in its primitive cell. On its own mesh of k-points, that structure's gap is zero in r²SCAN.", "No lower state came from starting with parallel spins."]}, "run_times": {"relaxation_and_ground_state": ["The learned potential PET-MAD, first guess at the structure, which DFT may not use (11 atoms): 13 s on 4 vCPUs (AMD EPYC).", "Our DFT code, r²SCAN single point, 5 runs (11 atoms): from 8 s (5×5×5 k-mesh, light settings) to 16 s (5×5×5 k-mesh, spin-polarised, light settings) on 4 vCPUs, summing to 67 s.", "Our DFT code, r²SCAN relaxation (11 atoms, 5×5×5 k-mesh, 4 steps): 16 s on 4 vCPUs (AMD EPYC).", "Our DFT code, r²SCAN single point with band energies (11 atoms, 6×6×6 k-mesh, bands at 47 k-points): 20 s on 4 vCPUs (AMD EPYC).", "Our DFT code, r²SCAN single point with density of states (11 atoms, 4×4×4 k-mesh, 8×8×8 k-mesh for the density of states): 13 s on 4 vCPUs (AMD EPYC).", "Our DFT code, r²SCAN+SOC single point with density of states (11 atoms, 4×4×4 k-mesh, 8×8×8 k-mesh for the density of states): 14 s on 16 vCPUs (AMD EPYC).", "Together these used 12 vCPU-minutes."]}}